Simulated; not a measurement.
{"formula": "C24H24MnN6O10", "space_group": "P-1", "property": "refractive index and optical absorption", "method": {"name": "r²SCAN+rVV10 by independent particles, moved to HSE06's gap, without excitons, local fields, phonons or spin–orbit coupling", "program": "dft", "known_error": "We have no test on magnets, and in our tests on 54 other crystals with direct gaps over 1.2 eV, it missed the refractive index measured below the gap by 3% on average."}, "notes": ["In a magnet one shift for all transitions is crude, and those within an ion's own shell, which colour many such crystals, are missing.", "The onsets share the error of HSE06's gap. In our tests on eight chalcogenides of divalent manganese, HSE06 missed the measured gap by 0.3 eV on average, and was about 1 eV too narrow in the one oxide.", "Coordinates of k are in the reciprocal axes of the conventional cell.", "The remaining notes are on the crystal's structure and ground state.", "Without a U, the gap in r²SCAN+rVV10 of a compound with moments on an open d shell can be several times too narrow.", "r²SCAN+rVV10 can choose the wrong magnetic order, or give one to a crystal that really has none."], "caution": "Some of these results are doubtful; see the notes after them.", "structure": {"cell": {"a": 7.311, "b": 8.94, "c": 10.068, "alpha": 74.75, "beta": 71.91, "gamma": 81.34}, "sites": [["N", "2i", 0.0759, 0.848, 0.8467], ["N", "2i", 0.2304, 0.5439, 0.5696], ["N", "2i", 0.3452, 0.1953, 0.8229], ["H", "2i", 0.0469, 0.0251, 0.674], ["H", "2i", 0.1146, 0.6547, 1.0031], ["H", "2i", 0.1317, 0.8586, 0.4996], ["H", "2i", 0.164, 0.7886, 0.2071], ["H", "2i", 0.2019, 0.4718, 0.8434], ["H", "2i", 0.2924, 0.4402, 0.6134], ["H", "2i", 0.2854, 0.5795, 0.16], ["H", "2i", 0.2828, 0.2496, 0.5568], ["H", "2i", 0.3349, 0.8788, 0.094], ["H", "2i", 0.3963, 0.3676, 0.03], ["H", "2i", 0.3985, 0.0415, 0.4266], ["H", "2i", 0.4523, 0.0989, 0.1634], ["Mn", "1a", 0, 0, 0], ["C", "2i", 0.0815, 0.9012, 0.708], ["C", "2i", 0.1196, 0.6954, 0.8908], ["C", "2i", 0.1291, 0.8086, 0.6099], ["C", "2i", 0.1688, 0.5938, 0.8015], ["C", "2i", 0.1749, 0.6495, 0.6567], ["C", "2i", 0.2055, 0.5628, 0.4369], ["C", "2i", 0.279, 0.4304, 0.3662], ["C", "2i", 0.3094, 0.4612, 0.2178], ["C", "2i", 0.3121, 0.2781, 0.4412], ["C", "2i", 0.3718, 0.3426, 0.1454], ["C", "2i", 0.3754, 0.1598, 0.3678], ["C", "2i", 0.4049, 0.1913, 0.2203], ["O", "2i", 0.1242, 0.6821, 0.3801], ["O", "2i", 0.1734, 0.1834, 0.8252], ["O", "2i", 0.2025, 0.8557, 0.1101], ["O", "2i", 0.4082, 0.1148, 0.9231], ["O", "2i", 0.4466, 0.2877, 0.7216]], "relaxed_in": "r²SCAN+rVV10", "starting_structure": "a measured one from the Crystallography Open Database"}, "values": {"refractive_index_at_long_wavelengths": 1.74, "electronic_permittivity": 3.04, "refractive_index_at_589_nm": 1.78, "refractive_index_at_589_nm_by_polarisation": {"at 17° from a": 1.55, "at 39° from b": 1.85, "at 22° from c": 1.91}, "birefringence_at_long_wavelengths": 0.318, "birefringence_at_589_nm": 0.357, "abbe_number": 28, "onset_of_direct_absorption_at_1_per_μm_eV": 5.03, "onset_above_band_gap_eV": 1.71, "onset_of_direct_absorption_at_10_per_μm_eV": 5.08, "direct_absorption_at_589_nm_per_μm": 0, "efficiency_of_an_ideal_solar_cell_0.5_μm_thick_by_direct_absorption_percent": 0.3}, "ground_state": {"method": "r²SCAN+rVV10", "program": "dft", "energy_above_hull_meV_per_atom": 302, "magnetic_order": "ferromagnetic", "kind_of_order_is_decided_in_this_method": false}, "notes_on_the_results": {"notes": ["Every transition is moved up by 1.65 eV, which makes the least direct gap 3.41 eV, as in HSE06. The band gap in HSE06 is 3.32 eV, and without a phonon or the flip of a spin nothing is absorbed between the two.", "The transition across r²SCAN+rVV10's least direct gap, at the zone-boundary point k = (0.5, 0, 0), is forbidden or nearly so: its Kane energy 2|p|²/m is under 0.01 eV. The first transition at that point whose mean Kane energy is 1 eV or more lies 1.86 eV higher.", "Direct absorption that is under 1 per μm, but can still matter in a thick piece, begins at the least direct gap of 3.41 eV.", "Some polarisation reaches 1 per μm at 4.05 eV, but from 4.26 to 5.02 eV none does, and only at 5.34 eV do they all. The first polarisation lies at 33° from c and the last at 37° from a, 83° apart. In between, the strongest absorption falls back to 0.01 per μm, at 4.82 eV.", "Up to 10 eV, the mean ε₂, smoothed by 0.1 eV, has peaks of 4.6 at 5.5 eV, 7.2 at 7.2 eV and 1.4 at 8.5 eV.", "A weaker band lies below the main absorption, and the onset at 1 per μm may be either's.", "The remaining notes are on the crystal's structure and ground state.", "Its volume ends 6% smaller than in the measured structure from which it began. The calculation leaves out thermal and zero-point expansion.", "The magnetic order is undecided, since the lowest states are too close to rank with confidence. The spins lie 7.3 Å or more apart and hardly couple, so they would be paramagnetic at all but the lowest temperatures."]}, "run_times": {"this_property": ["HSE06 single point with band energies (65 atoms, 12 k-points, bands at 7 k-points, spin-polarised): 77 s on 32 vCPUs (Intel Xeon).", "r²SCAN+rVV10 single point with independent-particle optics (65 atoms, 90 k-points, 271 bands, k·p interpolation between the k-points, spin-polarised): 2.3 min on 16 vCPUs (AMD EPYC).", "r²SCAN+rVV10 single point with independent-particle optics (65 atoms, 90 k-points, 1 k-point for the optics, 88 empty bands, spin-polarised): 2.4 min on 16 vCPUs (AMD EPYC).", "Together these used 1.9 vCPU-hours."]}}